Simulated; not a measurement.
{"formula": "Cu2(AsO4)Cl", "space_group": "P2_1/m", "property": "electronic permittivity and Born charges", "method": {"name": "HSE06 perturbation theory, with the ions held, on the structure from r²SCAN, in its magnetic order", "program": "dft", "known_error": "In our tests of HSE06 on 15 magnetic insulators, beside four in which it gave no value or didn't finish, the electronic permittivity was typically 6% from the measured one, and no crystal's mean error was much over 10%, except in two compounds of Eu, whose values were 20 and 51% too high."}, "notes": ["The indices and the reflectance, at normal incidence, hold well below the gap and above the vibrations, and the polarisability is by Clausius and Mossotti's relation. A single permittivity is a mean over directions, and the single index and the reflectance follow from the mean electronic permittivity. The principal indices are listed lowest first, and the birefringence is their spread.", "Tensors have x along a and y in the plane of a and b, and a Born tensor is that of the atom at its site's listed position, with a row for each direction of the field. An element's sites are numbered in the structure's order.", "The structure's stability wasn't tested in HSE06.", "The remaining notes are on the crystal's structure and ground state.", "r²SCAN can choose the wrong magnetic order, or give one to a crystal that really has none."], "caution": "Some of these results are doubtful; see the notes after them.", "structure": {"cell": {"a": 5.259, "b": 6.696, "c": 6.388, "beta": 93.31}, "sites": [["Cu", "2a", 0, 0, 0], ["Cu", "2e", 0.3846, 0.25, 0.2427], ["As", "2e", 0.5369, 0.25, 0.7577], ["O", "2e", 0.3125, 0.25, 0.941], ["O", "2e", 0.3637, 0.25, 0.5335], ["O", "4f", 0.2695, 0.5453, 0.2139], ["Cl", "2e", 0.8484, 0.25, 0.2263]], "relaxed_in": "r²SCAN", "starting_structure": "a calculated one from the Materials Project"}, "values": {"electronic_permittivity": 3.63, "refractive_index": 1.9, "principal_refractive_indices": [1.868, 1.899, 1.946], "birefringence": 0.078, "reflectance_below_the_gap": 0.097, "electronic_polarisability_Å3_per_formula_unit": 12.5, "electronic_permittivity_tensor": [[3.64, 0, 0.15], [0, 3.61, 0], [0.15, 0, 3.63]], "born_charges_e": [{"site": "Cu1", "mean": 2.11, "tensor": [[2.6, -0.08, 0.4], [-0.35, 2.08, 0.15], [0.31, 0.12, 1.63]]}, {"site": "Cu2", "mean": 2.38, "tensor": [[2.05, 0, 0.1], [0, 2.4, 0], [0.02, 0, 2.69]]}, {"site": "As", "mean": 3.83, "tensor": [[3.39, 0, -0.32], [0, 3.95, 0], [0.35, 0, 4.14]]}, {"site": "O1", "mean": -1.88, "tensor": [[-2.01, 0, 0.62], [0, -1.42, 0], [0.62, 0, -2.19]]}, {"site": "O2", "mean": -1.73, "tensor": [[-1.08, 0, -0.23], [0, -1.03, 0], [-0.51, 0, -3.1]]}, {"site": "O3", "mean": -1.85, "tensor": [[-1.8, -0.32, -0.47], [-0.61, -2.45, -0.22], [-0.52, -0.17, -1.29]]}, {"site": "Cl", "mean": -1.01, "tensor": [[-1.34, 0, 0.38], [0, -1.08, 0], [0.26, 0, -0.6]]}]}, "ground_state": {"method": "r²SCAN", "program": "dft", "energy_above_hull_meV_per_atom": 34, "magnetic_order": "antiferromagnetic"}, "notes_on_the_results": {"notes": ["Where the gap without exact exchange is narrow or closed, as it is here, HSE06's electronic permittivity can be far off.", "The remaining notes are on the crystal's structure and ground state.", "Without a U, the gap in r²SCAN of a compound with moments on an open d shell can be several times too narrow."]}, "run_times": {"this_property": ["HSE06 single point (32 atoms, 24 k-points, spin-polarised): 88 s on 16 vCPUs (AMD EPYC).", "HSE06 DFPT permittivity and Born charges with their ground state (32 atoms, 24 k-points, further k-points of its own for the field's response, spin-polarised): 21 min on 32 vCPUs (AMD EPYC).", "Together these used 12 vCPU-hours."]}}